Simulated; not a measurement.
{"formula": "Ti2NbC", "space_group": "R-3m", "property": "electric field gradients and quadrupole couplings", "method": {"name": "r²SCAN", "program": "dft", "known_error": "In our tests on 74 crystals, 83 quadrupole couplings of various elements lay typically 10% from the measured ones, and within 25% four times in five, though small ones can be far off."}, "notes": ["The gradients are for atoms at rest. Vzz is the tensor's principal value of largest size. A coupling is the size of eQVzz/h, for the isotope's tabulated quadrupole moment Q (Stone, IAEA, INDC(NDS)-0833, 2021)."], "caution": "Some of these results are doubtful; see the notes after them.", "values": {"sites": {"Ti": {"Vzz_1e21_V_per_m2": -0.31, "asymmetry": 0.0, "isotope": "49Ti", "quadrupole_coupling_size_MHz": 1.82, "highest_NQR_line_MHz": 0.391}, "Nb": {"Vzz_1e21_V_per_m2": 1.99, "asymmetry": 0.0, "Vzz_axis": "along c", "isotope": "93Nb", "quadrupole_coupling_size_MHz": 15.4, "highest_NQR_line_MHz": 2.57}, "C": {"Vzz_1e21_V_per_m2": 0.11, "asymmetry": 0.0}}}, "structure": {"cell": {"a": 3.006, "c": 22.073}, "sites": [["Ti", "6c", 0, 0, 0.2209], ["Nb", "3a", 0, 0, 0], ["C", "3b", 0, 0, 0.5]], "relaxed_in": "r²SCAN", "starting_structure": "a calculated one from the Alexandria database"}, "ground_state": {"method": "r²SCAN", "program": "dft", "energy_above_hull_meV_per_atom": 99, "magnetic_order": "none"}, "notes_on_the_results": {"notes": ["By Löwdin's projections, Nb's d orbitals hold 4.39 electrons, and dxy + dx²−y² − (dxz + dyz)/2 − dz² is −0.04, with z along the axis of Vzz. These counts move charge from anions to cations, so they compare only between sites with like neighbours, and to about 0.03 electron. A positive imbalance makes Vzz more positive, but uneven p orbitals, which aren't counted, often outweigh it.", "At Ti and C, a coarser mesh of k-points may change the gradient by up to a quarter, or by 0.04 × 10²¹ V/m² where it is small."]}, "run_times": {"this_property": ["r²SCAN single point with electric field gradients, 2 runs (4 atoms): 10 s (8,192 k-points) and 16 s (21,296 k-points) on 16 vCPUs (AMD EPYC).", "r²SCAN single point (4 atoms, 4,624 k-points): 28 s on 4 vCPUs (AMD EPYC).", "Together these used 8.8 vCPU-minutes."]}}